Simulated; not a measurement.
{"formula": "Na4Mn3PaSe8", "space_group": "R-3m", "property": "Bader charges", "method": {"name": "r²SCAN, with Bader's analysis of the density", "program": "our DFT code", "known_error": "In our tests on over 100 crystals, our DFT code's and VASP's mean charges of an element differed by 0.01 e in the median, and by about 0.3 e at most, in perchlorates, where our DFT code's match a calculation with all the electrons."}, "notes": ["A Bader charge is not an oxidation state: in a salt it's usually smaller, and in an alloy it also counts how the atoms share the space.", "Our own script averages the atoms' charges, and gives any maximum of the density on a bond between two like atoms of a non-metal or metalloid to those atoms.", "Electrons between the atoms, as in an electride, count as an atom's unless the density has a maximum there.", "The values leave out spin–orbit coupling.", "The remaining notes are on the crystal's structure and ground state.", "Few compounds of Pa have been made, so a missing competing phase is likelier than usual.", "Without a U, r²SCAN can turn an insulating sulfide or selenide with moments into a metal, as r²SCAN did GaV₄S₈ in our tests, though most such metals had no gap in HSE06 either.", "r²SCAN can give a metal moments that are too large, or that the real one lacks, and can choose the wrong order."], "caution": "The crystal's structure or ground state is in some doubt; see the notes after the results.", "structure": {"cell": {"a": 7.856, "c": 20.789}, "sites": [["Na", "3a", 0, 0, 0], ["Na", "9e", 0.5, 0, 0], ["Mn", "9d", 0.5, 0, 0.5], ["Pa", "3b", 0, 0, 0.5], ["Se", "6c", 0, 0, 0.2324], ["Se", "18h", 0.1646, 0.8354, 0.0915]], "relaxed_in": "r²SCAN", "starting_structure": "a calculated one from the Alexandria database"}, "values": {"mean_charges_e": {"Na": 0.85, "Mn": 1.21, "Pa": 2.19, "Se": -1.16}, "mean_basin_volumes_Å3": {"Na": 9.5, "Mn": 12.4, "Pa": 19.6, "Se": 34.4}}, "ground_state": {"method": "r²SCAN", "program": "our DFT code", "energy_above_hull_meV_per_atom": 17, "magnetic_order": "ferromagnetic", "kind_of_order_is_decided_in_this_method": false}, "notes_on_the_results": {"notes": ["The remaining notes are on the crystal's structure and ground state.", "The magnetic order is undecided, since the lowest states are too close to rank with confidence.", "The ground state's Fermi level lies about 0.2 eV below a gap of about 0.7 eV, with 1 hole between them for every 16 atoms."]}, "run_times": {"this_property": ["Our DFT code, r²SCAN single point with Bader charges (16 atoms, 784 k-points, spin-polarised): 72 s on 16 vCPUs (Intel Xeon)."]}}